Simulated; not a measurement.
{"formula": "ScZn2In", "space_group": "Ama2", "property": "relaxed structure and formation energy", "method": {"name": "r²SCAN", "program": "dft", "known_error": "On alloys and other crystals with few anions or none in our tests, it missed measured formation enthalpies by 0.05 eV per atom and volumes by 1.5% on average. Its competing phases and elements may have used any of our builds. Put on one zero, their energies agreed within 0.13 meV per atom in nine of ten, but about one magnetic run in fifty ended in another state."}, "notes": ["The hull is built from a list of measured and predicted phases of these elements, in the same method. Most of those were relaxed by a learned potential and then loosely by DFT, which in a few left the potential's cell as it was.", "In our tests the cohesive energies of 22 transition metals missed by 0.4 eV per atom on average, and a compound carries its elements' errors in proportion.", "The states at the Fermi level are averaged over about 0.1 eV.", "A label such as Zn1 counts that element's sites, in the structure's order.", "The formation energy is relative to hcp Sc (ferromagnetic in r²SCAN, unlike the real metal; the moments lower that metal by about 40 meV per Sc atom), hcp Zn and tetragonal In.", "Our list of phases has no other structure of this formula, so none was compared."], "structure": {"cell": {"a": 4.439, "b": 10.085, "c": 6.587}, "sites": [["Sc", "4b", 0.25, 0.138, 0], ["Zn", "4b", 0.25, 0.1759, 0.4636], ["Zn", "4b", 0.25, 0.4114, 0.771], ["In", "4b", 0.25, 0.3992, 0.2028]], "relaxed_in": "r²SCAN", "before_relaxation": {"source": "a calculated one from the Open Quantum Materials Database", "space_group": "Ama2", "cell": {"a": 4.638, "b": 10.546, "c": 6.128}, "sites": [["Sc", "4b", 0.25, 0.1658, 0], ["Zn", "4b", 0.25, 0.1653, 0.4768], ["Zn", "4b", 0.25, 0.4216, 0.7505], ["In", "4b", 0.25, 0.41, 0.2353]]}}, "values": {"formation_energy_eV_per_atom": -0.299, "energy_above_hull_meV_per_atom": 83, "cohesive_energy_eV_per_atom": 2.64, "band_gap_eV": 0.0, "states_at_fermi_level_per_eV_per_atom": 0.36, "unenhanced_sommerfeld_coefficient_mJ_per_K2_per_mol_of_atoms": 0.85, "density_g_per_cm3": 6.54, "volume_Å3_per_atom": 18.43, "magnetic_order": "none", "dimensions_of_bonding": 3, "is_polar": true, "nearest_neighbours_Å": {"Zn–Zn": 2.7, "Zn–In": 2.83, "Sc–Zn": 2.89}, "neighbours": {"Sc": "8 Zn (7 at 2.89 to 3.14 and 1 at 3.55 Å), 4 In (1 at 2.95, 2 at 2.98 and 1 at 3.10 Å) and 2 Sc at 3.56 Å", "Zn1": "4 Zn (2 at 2.70, 1 at 2.95 and 1 at 3.12 Å), 4 In (3 at 2.83 and 1 at 3.20 Å) and 4 Sc (2 at 2.92, 1 at 3.08 and 1 at 3.55 Å) [distorted anticuboctahedron]", "Zn2": "6 Zn at 2.70 to 3.12 Å, 1 In at 2.85 Å and 4 Sc (2 at 2.89, 1 at 2.90 and 1 at 3.14 Å)", "In": "5 Zn (3 at 2.83, 1 at 2.85 and 1 at 3.20 Å), 4 Sc (1 at 2.95, 2 at 2.98 and 1 at 3.10 Å) and 2 In at 3.01 Å"}, "lowest_mixture_of_other_formulas": [{"formula": "ScZnIn", "space_group": "P6_3mc", "share_of_atoms": 0.48, "formation_energy_eV_per_atom": -0.479, "structure_is_from": "OQMD"}, {"formula": "Sc3Zn17", "space_group": "Im-3", "share_of_atoms": 0.4, "formation_energy_eV_per_atom": -0.263, "structure_is_from": "the Materials Project"}, {"formula": "ScIn3", "space_group": "Pm-3m", "share_of_atoms": 0.12, "formation_energy_eV_per_atom": -0.396, "structure_is_from": "the Materials Project"}], "energy_above_that_mixture_meV_per_atom": 83}, "notes_on_the_results": {"notes": ["DFT reaches this structure both by itself and after a learned potential has taken the relaxation's first steps. No distortion of lower symmetry was looked for, except any that an order of spins or orbitals brings, so the crystal may be unstable against one.", "No lower state came from starting with parallel or opposed spins."]}, "run_times": {"relaxation_and_ground_state": ["The learned potential PET-MAD, first guess at the structure, which DFT may not use (8 atoms): 17 s on 4 vCPUs (AMD EPYC).", "r²SCAN single point, 10 runs (8 atoms): from 16 s (240 k-points, light settings) to 40 s (240 k-points, spin-polarised, light settings) on 4 vCPUs (Intel Xeon), summing to 4.1 min.", "r²SCAN single point, 4 runs (16 atoms, spin-polarised, light settings): from 11 s to 27 s (both of those: 120 k-points) on 16 vCPUs (Intel Xeon), summing to 68 s.", "r²SCAN relaxation, 4 runs (8 atoms): from 8 s (252 k-points, 2 steps) to 23 s (252 k-points, 8 steps) on 16 vCPUs, summing to 59 s.", "r²SCAN relaxation (8 atoms, 90 k-points, 4 steps): 18 s on 4 vCPUs (Intel Xeon).", "r²SCAN single point with band energies (8 atoms, 288 k-points, bands at 249 k-points): 11 s on 16 vCPUs (AMD EPYC).", "Together these used 55 vCPU-minutes."]}}